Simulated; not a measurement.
{"formula": "Cs4AgBr2Cl", "space_group": "P2/m", "property": "orbital make-up of the electronic states", "method": {"name": "r²SCAN+rVV10, with Löwdin's projections of the states", "program": "our DFT code", "known_error": "In our tests on 61 crystals, our DFT code and VASP agreed within 0.05 eV on a centre and 1 point on a share nine times in ten, but another choice of orbitals often changes a share by 10 to 60% of itself, and typically moves a centre by 0.1 eV, or by 0.3 for an early metal's d and 0.7 for a metal's p."}, "notes": ["Our DFT code projects the states on free atoms' orbitals, made orthogonal by Löwdin's method, and our own script averages over energy, so counts and shares are approximate.", "A shell's centre is the mean energy of the middle 80% of its filled states, over all its element's atoms, and its marks are the means around their 10% and 90% points. Its count includes its share of the bonds, so a formally empty shell has one too.", "Energies are from the valence-band top, and states are counted down to −12 eV, or −17 for Cs 5p, Br 4p and Cl 3p. A shell may have gaps between its marks, so its centre is a mean and needn't be a level. Weight in a distant band can pull a mark far out, and the centre too.", "The shares of the highest filled and the lowest empty state are means over any states that are degenerate with them. Those within 0.3 eV can differ, since a flatter band nearby can outweigh that state.", "The empty d shell of Cs isn't projected on, so the other atoms' shares take in part of that weight.", "These states are calculated without spin–orbit coupling, which would split Br 4p and Cs 5p.", "The remaining notes are on the crystal's structure and ground state.", "r²SCAN+rVV10 puts Cu's and Ag's filled d levels too high, so such a compound's gap is typically 1 to 2 eV too narrow, and can close."], "caution": "Some of these results are doubtful; see the notes after them.", "structure": {"cell": {"a": 8.823, "b": 5.07, "c": 8.828, "beta": 109.22}, "sites": [["Cs", "2m", 0.244, 0, 0.7396], ["Cs", "2n", 0.2513, 0.5, 0.2602], ["Ag", "1a", 0, 0, 0], ["Br", "1e", 0.5, 0.5, 0], ["Br", "1g", 0.5, 0, 0.5], ["Cl", "1f", 0, 0.5, 0.5]], "relaxed_in": "r²SCAN+rVV10", "starting_structure": "a calculated one from the Alexandria database"}, "values": {"filled_shells": {"Cs 5p": {"electrons_per_atom": 6.0, "centre_eV": -8.63, "lower_mark_eV": -8.8, "upper_mark_eV": -8.5}, "Ag 4d": {"electrons_per_atom": 10.0, "centre_eV": -2.94, "lower_mark_eV": -3.0, "upper_mark_eV": -2.9}, "Br 4p": {"electrons_per_atom": 5.8, "centre_eV": -2.63, "lower_mark_eV": -2.9, "upper_mark_eV": -2.4}, "Cl 3p": {"electrons_per_atom": 5.8, "centre_eV": -2.94, "lower_mark_eV": -3.0, "upper_mark_eV": -2.7}}, "shares_within_0.3_eV_of_the_valence_band_top_percent": {"Br 4p": 2, "the rest": 98}, "shares_within_0.3_eV_of_the_conduction_band_bottom_percent": {"Br 4p": 2, "Cl 3p": 1, "the rest": 97}, "shares_of_the_highest_filled_state_percent": {"Br 4p": 2, "the rest": 98}, "shares_of_the_lowest_empty_state_percent": {"Cl 3p": 2, "the rest": 98}}, "ground_state": {"method": "r²SCAN+rVV10", "program": "our DFT code", "energy_above_hull_meV_per_atom": 101, "magnetic_order": "none"}, "notes_on_the_results": {"notes": ["The highest energy at which Cs 5p holds most of the states is −8.51 eV, and the next band begins 5.35 eV above that.", "The rest of the states lies in shells that aren't named, such as most elements' outer s, or in no orbital, as between the atoms. At the valence-band top and conduction-band bottom it is so large that the named shells are a poor description. Most metals' empty p shells aren't projected on, so their neighbours' counts and shares take in part of that weight."]}, "run_times": {"this_property": ["Our DFT code, r²SCAN+rVV10 single point with density of states (8 atoms, 45 k-points, 539-point k-mesh for the density of states): 12 s on 16 vCPUs (AMD EPYC)."]}}